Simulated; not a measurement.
{"formula": "Ce3NpO8", "space_group": "R-3m", "property": "magnetic ordering temperature, exchange couplings and magnons", "method": {"name": "r²SCAN+U (U = 1 eV on Ce and 1 eV on Np) fit to collinear orders' energies, with a classical Monte Carlo", "program": "The DFT code and UppASD 6.0.2", "known_error": "Our tests had too few crystals with such spins to give its error."}, "notes": ["These values belong to the calculated collinear order, which may well not be the real one, and another order would have others.", "The couplings are from the energies of collinear orders, with the relaxed crystal held. 6 runs were made, in cells of up to 24 atoms. The k-meshes have 64 to 70 points.", "The Curie–Weiss temperature is much rougher than an ordering temperature, and can have the wrong sign where couplings compete.", "With the same couplings, quantum spins S would have mean-field and Curie–Weiss temperatures (S + 1)/S times as large as these classical ones.", "With a U the couplings and magnons may still be too strong. Classical spins order too low, which can hide that in the temperature.", "The remaining notes are on the crystal's structure and ground state.", "The ground state's moments on neptunium are the spins alone, without the orbital moments that spin–orbit coupling brings. The real moments on neptunium, and their order, may be quite different, or they may vanish.", "In our tests on UO₂, CeO₂ and CeF₃, the gap in r²SCAN+U was about 1 to 3 eV too narrow (against the measured gaps in Chen and Kaltsoyannis, J. Phys. Chem. C 126, 11426, 2022; Lukens et al., Chemical Science, 2023; and Itoh et al., Journal of Luminescence, 2009).", "With spin–orbit coupling a gap in r²SCAN+U is usually too narrow, so it needn't be nearer the real one than the gap without.", "r²SCAN+U can choose the wrong magnetic order, or give one to a crystal that really has none."], "caution": "Some of these results are doubtful; see the notes after them.", "structure": {"cell": {"a": 3.846, "c": 37.653}, "sites": [["Ce", "3a", 0, 0, 0], ["Ce", "6c", 0, 0, 0.25], ["Np", "3b", 0, 0, 0.5], ["O", "6c", 0, 0, 0.0626], ["O", "6c", 0, 0, 0.1872], ["O", "6c", 0, 0, 0.3125], ["O", "6c", 0, 0, 0.4378]], "relaxed_in": "r²SCAN+U (U = 1 eV on Ce and 1 eV on Np)", "starting_structure": "a calculated one, made by putting other elements into a structure from the Materials Project or the Crystallography Open Database and relaxing it with the learned potential PET-OMat"}, "values": {"curie_temperature_K": null}, "ground_state": {"method": "r²SCAN+U", "program": "dft", "energy_above_hull_meV_per_atom": 0, "magnetic_order": "ferromagnetic", "kind_of_order_is_decided_in_this_method": false}, "notes_on_the_results": {"notes": ["Because of the f moments of Np, none of the figures below is given as a value.", "They are fitted to E = −Σ J e·e over pairs of unit vectors, so a positive J favours parallel spins. There are 2 couplings, out to 12.7 Å, which take in those of longer bonds. Of the couplings, 1 is too small to tell from none, and taken as none. The fit has no separate term for 2 bonds within that reach, the shortest at 6.66 Å, so their couplings are either missing or taken in by others. The model lacks a coupling between spins two steps apart along a row of neighbours, at 7.7 Å, which no order in a merely doubled cell can show. The fit misses the energies by 0.00 meV per spin, where those energies span 4.6 meV per spin. The spins are Np 3.0 μB, by the orders' net moments. Spin–orbit coupling is left out, and the functional describes the f moments of Np badly, so what follows may be far from the truth.", "The chief couplings in meV, each with the first atom's number of such neighbours: Np–Np +1.14 (6 at 3.85 Å).", "All of one atom's couplings add up to: Np +6.86 meV.", "In the model this order is stable against every small turn, so no spiral, canting or other order lies lower. But the coupling that the model lacks, two steps along a row, can turn such an order into a spiral, and usually lowers the ordering temperature. So a spiral isn't ruled out for the crystal.", "In a classical Monte Carlo (UppASD) it orders at 13 K, against 27 K in mean field. In one direction its order has next to no stiffness, since its layers or chains are hardly coupled or since couplings cancel, and a lone layer or chain of such spins never quite orders. So the Monte Carlo's figure is only an estimate: the temperature at which the order spreads across the finite sample that was simulated, or across one of its layers. Whether and where the real crystal orders would depend on its anisotropy and on quantum fluctuations, which are left out. The Curie–Weiss temperature is +27 K for these classical spins.", "Magnons, by UppASD's linear spin-wave theory without anisotropy: their band is 6.9 meV wide, and some spins twist almost freely, at least in one direction, so no stiffness is given for the long waves.", "The remaining notes are on the crystal's structure and ground state.", "The magnetic order is undecided, since the lowest states are too close to rank with confidence."]}, "run_times": {"this_property": ["r²SCAN+U single point, 4 runs (24 atoms, spin-polarised): from 51 s (70 k-points) to 2.0 min (64 k-points) on 16 vCPUs, summing to 5.8 min.", "r²SCAN+U single point, 2 runs (24 atoms, 64 k-points, spin-polarised): 2.9 min each on 4 vCPUs (Intel Xeon).", "UppASD, classical Heisenberg Monte Carlo temperature scan with the model's ground state and spin waves (1 spin and 3 couplings per cell, supercells of some thousands of spins): 18 s on 16 vCPUs (Intel Xeon).", "Together these used 2.0 vCPU-hours."]}}